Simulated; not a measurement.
{"reaction": "InCl3(OMe2) → InCl3 + Me2O", "what": "Loss of OMe2 from trichloro(dimethyl ether)indium as a neutral molecule, in the gas", "ligands": {"OMe2": "dimethyl ether"}, "about": "Each species is calculated as one uncharged molecule in vacuum, in its lowest form found, whatever its form in a real solid, liquid or vapour. Molecules are chosen to fill series, and some have never been made.", "series": ["Loss of OMe2 from MCl3(OMe2) as a neutral molecule, in the gas", "Loss of L from InCl3L as a neutral molecule, in the gas", "Loss of OMe2 from In(OMe2)Z3 as a neutral molecule, in the gas"], "method": {"program": "The DFT code, in Gaussian basis sets, with all electrons and scalar relativity (X2C).", "structures": "Shapes, conformers and spins were searched with the learned potential OrbMol-v2. The lowest few of each spin were then relaxed in PBE0-D3(BJ), which also gave the harmonic vibrations. That used x2c-TZVPPall on C and H, and the energies' basis on other atoms.", "energies": "Single points on those structures, each with a search for lower electronic states, in x2c-TZVPPall (quadruple zeta from K on) with added diffuse functions, and with no counterpoise correction. Open shells are unrestricted, and so is a singlet where that lowers it. Each species has the spin that is lowest in ωB97M-V, which is the main method. ωB97M(2) is a double hybrid.", "CCSD(T)": "On restricted Hartree–Fock orbitals, in x2c-TZVPPall, plus MP2's change on going to x2c-QZVPPall with added diffuse functions. Hf to Hg instead have cc-pwCVTZ-PP and cc-pwCVQZ-PP, with core potentials. The valence is correlated, with any shells just under it, and the rest is frozen. It isn't extrapolated to a complete basis.", "thermal_terms": "An ideal gas at 1 bar, of rigid rotors with PBE0-D3(BJ)'s unscaled harmonic vibrations. The entropy of modes under about 100 cm⁻¹ is damped by Grimme's formula. Only one conformer counts, so entropies and free energies of floppy molecules are rough. All the methods share these terms, and the spin–orbit shift.", "charges_and_bond_orders": "Intrinsic charges and spin populations come from the DFT code's own form of intrinsic atomic orbitals, and bond orders are Wiberg–Mayer indices in similar orbitals.", "spin_orbit_coupling": "Its shift is that of self-consistent two-component PBE0, in a triple-zeta basis with spin–orbit core potentials on heavy atoms. A light degenerate radical has its first-order lowering instead, and a free F, Cl or Br atom has its hydride's shift plus that lowering (an atom's from the DFT code's built-in PBE atom)."}, "check_against_measurements": "On 25 measured binding enthalpies of neutral ligands (mostly CO on transition metals, and amines and ethers on group 13), ωB97M-V is off by a mean of 13 kJ/mol (12%), and misses the marks that were set beforehand. Its changes between like molecules are 52% off, and 23 of the 27 clear ones have the right sign. The other methods' mean errors are PBE0-D3(BJ) 14% (a miss), r²SCAN-D4 17% (a miss), ωB97M(2) 27% (a miss), CCSD(T) 9.9% on 18. CCSD(T)'s leaves out 2 cases with a free Cu atom or opposed spins, withheld by a rule made after this check showed that such values can be far off.", "check_of_the_search": "Of 139 random reactions that were searched again, with 2.5 times the effort and other random starts, 0 of 263 species and 2 of 32 saddles came out over 4 kJ/mol lower. The largest fall in a barrier was 41 kJ/mol (13%). The reaction enthalpies moved by a mean of 0.1 kJ/mol (0.04%). That leaves out 1 whose repeat hadn't ended.", "products_less_reactants": {"enthalpy_at_298_K_kJ_per_mol": {"ωB97M-V": 100.0, "PBE0-D3(BJ)": 91.7, "r²SCAN-D4": 97.1, "ωB97M(2)": 102.1, "CCSD(T)": 102.0}, "agreement": "The 5 values agree on its sign. They span 10 kJ/mol, or 10% of ωB97M-V's.", "its_parts_kJ_per_mol": {"ωB97M-V electronic energy": 107.5, "spin–orbit shift": -0.1, "PBE0-D3(BJ) zero-point energy": -6.2, "heating to 298 K": -1.1}, "PBE0-D3(BJ)_entropy_at_298_K_J_per_mol_K": 146, "ωB97M-V_Gibbs_energy_at_1_bar_kJ_per_mol": {"298 K": 56, "500 K": 25, "700 K": -6}, "D3(BJ)_dispersion's_part_of_PBE0's_value_kJ_per_mol": 15.7}, "the_broken_bond_in_PBE0-D3(BJ)": {"ligand": "OMe2", "distances_Å": {"In–O": 2.258}, "bond_order": 0.29, "relaxed_force_constant_N_per_m": 84, "ligand's_intrinsic_charge_e": 0.19, "ligand's_Bader_charge_e": 0.07, "electronic_energy_to_part_the_unrelaxed_fragments_kJ_per_mol": 113, "their_relaxation_afterwards_kJ_per_mol": {"the rest": -10, "the ligand": -4}}, "ceilings_on_the_rate": {"method": "A rough ceiling, as no path was searched: the equilibrium constant, times the rate at which the two products would rejoin if every collision of hard spheres 5 Å across did so, and at most kT/h. A barrier to rejoining, a change of spin or the need to line up makes the real rate lower, perhaps by powers of ten. It's the forward rate alone, in the high-pressure limit, so a small molecule at a reactor's pressure can be far slower, and a surface far faster. The rates aren't checked against measurements, and an error of 10 kJ/mol changes one 8-fold at 300 °C. The methods share their entropies, whose error can be tenfold too, and isn't in the spread.", "200 °C": {"log10_of_the_rate_per_s": {"ωB97M-V": 6.6, "PBE0-D3(BJ)": 7.5, "r²SCAN-D4": 6.9, "ωB97M(2)": 6.3, "CCSD(T)": 6.4}, "spread_across_methods_in_powers_of_ten": 1.1, "in_ωB97M-V": {"set_by": "the products' parting", "ΔH_kJ_per_mol": 97, "log10_of_the_prefactor_of_exp(−ΔH/RT)_per_s": 17.3}}, "300 °C": {"log10_of_the_rate_per_s": {"ωB97M-V": 8.5, "PBE0-D3(BJ)": 9.3, "r²SCAN-D4": 8.8, "ωB97M(2)": 8.3, "CCSD(T)": 8.3}, "spread_across_methods_in_powers_of_ten": 0.9, "in_ωB97M-V": {"set_by": "the products' parting", "ΔH_kJ_per_mol": 96, "log10_of_the_prefactor_of_exp(−ΔH/RT)_per_s": 17.2}}, "400 °C": {"log10_of_the_rate_per_s": {"ωB97M-V": 9.8, "PBE0-D3(BJ)": 10.5, "r²SCAN-D4": 10.1, "ωB97M(2)": 9.7, "CCSD(T)": 9.7}, "spread_across_methods_in_powers_of_ten": 0.8, "in_ωB97M-V": {"set_by": "the products' parting", "ΔH_kJ_per_mol": 94, "log10_of_the_prefactor_of_exp(−ΔH/RT)_per_s": 17.1}}}, "species": [{"species": "InCl3(OMe2)", "name": "trichloro(dimethyl ether)indium", "formula": "C2H6Cl3InO", "spin": "singlet", "starts_relaxed": {"by the learned potential": 32, "by DFT, until clearly higher": 1}, "in_PBE0-D3(BJ)": {"bonds_to_the_centre": [{"ligand": "Cl", "count": 1, "distances_Å": {"In–Cl": 2.329}, "bond_order": 0.83, "relaxed_force_constant_N_per_m": 200, "ligand's_intrinsic_charge_e": -0.41}, {"ligand": "Cl", "count": 2, "distances_Å": {"In–Cl": 2.318}, "bond_order": 0.86, "relaxed_force_constant_N_per_m": 210, "ligand's_intrinsic_charge_e": -0.39}, {"ligand": "OMe2", "count": 1, "distances_Å": {"In–O": 2.258}, "bond_order": 0.29, "relaxed_force_constant_N_per_m": 84, "ligand's_intrinsic_charge_e": 0.19}], "angles_degrees": {"Cl–In–Cl": [117, 120], "Cl–In–O": [95, 99]}, "centre's_charge_e": {"intrinsic": 1.0, "Bader": 1.7}, "dipole_moment_D": 5.16, "highest_filled_level_eV": -8.83, "orbital_gap_eV": 6.96, "zero_point_energy_kJ_per_mol": 224.4, "entropy_at_298_K_J_per_mol_K": 454, "strongest_harmonic_infrared_bands_[cm⁻¹,km/mol]": [[371, 66], [380, 67], [927, 85], [1103, 73], [3047, 51]], "atoms_Å": "In 0.000 0.000 0.000; Cl 1.979 -1.191 -0.300; Cl -0.765 1.267 -1.784; Cl -1.484 -0.780 1.601; C 1.438 1.284 2.494; O 0.959 1.655 1.201; C 1.883 2.476 0.487; H 1.631 2.188 3.074; H 2.351 0.691 2.402; H 0.656 0.697 2.971; H 1.417 2.735 -0.461; H 2.814 1.933 0.313; H 2.075 3.381 1.066"}}, {"species": "InCl3", "name": "indium trichloride", "formula": "Cl3In", "spin": "singlet", "starts_relaxed": {"by the learned potential": 16, "by DFT, until clearly higher": 3}, "in_PBE0-D3(BJ)": {"bonds_to_the_centre": [{"ligand": "Cl", "count": 3, "distances_Å": {"In–Cl": 2.294}, "bond_order": 0.93, "relaxed_force_constant_N_per_m": 232, "ligand's_intrinsic_charge_e": -0.34}], "angles_degrees": {"Cl–In–Cl": [120]}, "centre's_charge_e": {"intrinsic": 1.03, "Bader": 1.63}, "dipole_moment_D": 0.0, "highest_filled_level_eV": -9.47, "orbital_gap_eV": 6.54, "zero_point_energy_kJ_per_mol": 8.5, "entropy_at_298_K_J_per_mol_K": 336, "strongest_harmonic_infrared_bands_[cm⁻¹,km/mol]": [[100, 13], [396, 140]], "atoms_Å": "In 0.000 0.000 0.000; Cl 0.502 -2.234 0.143; Cl -2.055 0.668 -0.773; Cl 1.552 1.567 0.632"}}, {"species": "Me2O", "name": "dimethyl ether", "formula": "C2H6O", "smiles": "COC", "spin": "singlet"}], "run_times": ["search over shapes, conformers and spins, with the learned potential OrbMol-v2, 3 runs (4 to 13 atoms): 11 to 48 s each on 4 vCPUs (AMD EPYC).", "PBE0-D3(BJ) relaxations and vibrations, in the DFT code (13 atoms): 126 s on 8 vCPUs (AMD EPYC).", "single points in four functionals, with PBE0's charges and bond orders, in the DFT code (13 atoms): 96 s on 8 vCPUs (AMD EPYC).", "PBE0-D3(BJ) relaxations and vibrations, in the DFT code, 2 runs (4 to 9 atoms): 11 to 102 s each on 4 vCPUs (AMD EPYC).", "single points in four functionals, with PBE0's charges and bond orders, in the DFT code, 2 runs (4 to 9 atoms): 22 to 27 s each on 4 vCPUs (AMD EPYC).", "PBE0 single points without and with spin–orbit coupling, in the DFT code, 3 runs (4 to 13 atoms): 4 to 24 s each on 4 vCPUs (AMD EPYC).", "CCSD(T) in a triple-zeta basis, and MP2 in a quadruple-zeta one, in the DFT code (13 atoms): 182 s on 16 vCPUs (AMD EPYC).", "CCSD(T) in a triple-zeta basis, and MP2 in a quadruple-zeta one, in the DFT code, 2 runs (4 to 9 atoms): 9 to 11 s each on 8 vCPUs (AMD EPYC).", "PBE0-D3(BJ) single points of the two unrelaxed fragments, in the DFT code (4 atoms): 10 s on 4 vCPUs (AMD EPYC)."]}